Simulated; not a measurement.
{"series": "on hydroxylated α-Al₂O₃(0001), with 15.3 bridging OH per nm²: VOL₃ binds at O–H and loses L as HL", "what_changes": "the ligand L", "about": "These values are gathered from the members' own records, and the series may have further members that aren't given here. A pair of members is compared in the methods that have both. The methods disagree on it if two put it in opposite orders, each by more than any stated margin, and it's otherwise too close to tell if one is within that margin. Signs are counted likewise. A percentage is null where the mean size is within the margin. Agreement between methods doesn't show that they're right.", "quantities": [{"quantity": "the barrier from the lowest earlier minimum on the surface to the saddle, in eV", "methods_and_checks": ["Plane-wave PAW DFT on slabs in the DFT code, with no zero-point terms. A learned potential proposed the structures, r²SCAN+rVV10 converged them, and any other method is a single point on those. This sort of step missed our check against measurements. Against 4 measured apparent activation energies, of silanes with silica's OH and of water with Al–CH₃, with zero-point terms added, r²SCAN+rVV10 was off by 0.27 eV on average (31% of their mean size), and too low in 2. On the same structures the error was 0.26 eV (30%) in HSE06-D3(BJ), 0.28 eV (33%) in rev-vdW-DF2, 0.48 eV (56%) in RPBE. Of 5 differences over 0.3 eV between those cases, r²SCAN+rVV10 had the right sign in 3, and was off by 0.45 eV (55%) on average. One reference was measured in supercritical CO₂, and one is our slope through two measured rates. No barrier of a metal precursor, or on a nitride, was checked. As a rough test of energies, one molecule's ligand exchanges in r²SCAN+rVV10 released this share of a whole cycle's measured heat, which includes the film's condensation: 72% for Al₂O₃. RPBE has no dispersion term, so can put a state that dispersion binds, as it does a large adsorbed molecule, far too high. The methods' agreement is therefore also counted without it."], "members": [{"member": "Cl", "note": "Its own record lists a doubt. Its path starts with one bond already parted, for which no saddle was located. Its largest rise ends at a product far above its lowest.", "r²SCAN+rVV10": 0.29, "HSE06-D3(BJ)": 0.31, "rev-vdW-DF2": 0.29, "RPBE": 0.17, "ωB97M-V": 0.32}, {"member": "OiPr", "r²SCAN+rVV10": 1.05, "HSE06-D3(BJ)": 1.16, "rev-vdW-DF2": 0.98, "RPBE": 1.32, "ωB97M-V": 1.31}], "agreement": {"margin": 0.03, "all methods but RPBE": {"on_each_member's_sign": {"agree": 2, "disagree": 0}, "on_each_pair's_order": {"agree": 1, "disagree": 0}}, "all methods": {"on_each_member's_sign": {"agree": 2, "disagree": 0}, "on_each_pair's_order": {"agree": 1, "disagree": 0}}, "HSE06-D3(BJ) against r²SCAN+rVV10": {"on_each_member's_sign": {"agree": 2, "disagree": 0}, "on_each_pair's_order": {"agree": 1, "disagree": 0}, "mean_difference": 0.065, "mean_absolute_difference_as_percent_of_the_mean_size": 9.7, "mean_absolute_difference_in_changes_between_members_as_percent_of_their_mean_size": 11.8}, "rev-vdW-DF2 against r²SCAN+rVV10": {"on_each_member's_sign": {"agree": 2, "disagree": 0}, "on_each_pair's_order": {"agree": 1, "disagree": 0}, "mean_difference": -0.035, "mean_absolute_difference_as_percent_of_the_mean_size": 5.2, "mean_absolute_difference_in_changes_between_members_as_percent_of_their_mean_size": 9.2}, "ωB97M-V against r²SCAN+rVV10": {"on_each_member's_sign": {"agree": 2, "disagree": 0}, "on_each_pair's_order": {"agree": 1, "disagree": 0}, "mean_difference": 0.145, "mean_absolute_difference_as_percent_of_the_mean_size": 21.6, "mean_absolute_difference_in_changes_between_members_as_percent_of_their_mean_size": 30.3}, "RPBE against r²SCAN+rVV10": {"on_each_member's_sign": {"agree": 2, "disagree": 0}, "on_each_pair's_order": {"agree": 1, "disagree": 0}, "mean_difference": 0.075, "mean_absolute_difference_as_percent_of_the_mean_size": 29.1, "mean_absolute_difference_in_changes_between_members_as_percent_of_their_mean_size": 51.3}}}, {"quantity": "the largest rise on the whole way from the reactants to the products, any desorption included, in eV", "methods_and_checks": ["Plane-wave PAW DFT on slabs in the DFT code, with no zero-point terms. A learned potential proposed the structures, r²SCAN+rVV10 converged them, and any other method is a single point on those. This sort of step missed our check against measurements. Against 4 measured apparent activation energies, of silanes with silica's OH and of water with Al–CH₃, with zero-point terms added, r²SCAN+rVV10 was off by 0.27 eV on average (31% of their mean size), and too low in 2. On the same structures the error was 0.26 eV (30%) in HSE06-D3(BJ), 0.28 eV (33%) in rev-vdW-DF2, 0.48 eV (56%) in RPBE. Of 5 differences over 0.3 eV between those cases, r²SCAN+rVV10 had the right sign in 3, and was off by 0.45 eV (55%) on average. One reference was measured in supercritical CO₂, and one is our slope through two measured rates. No barrier of a metal precursor, or on a nitride, was checked. As a rough test of energies, one molecule's ligand exchanges in r²SCAN+rVV10 released this share of a whole cycle's measured heat, which includes the film's condensation: 72% for Al₂O₃. RPBE has no dispersion term, so can put a state that dispersion binds, as it does a large adsorbed molecule, far too high. The methods' agreement is therefore also counted without it."], "members": [{"member": "Cl", "note": "Its own record lists a doubt. Its path starts with one bond already parted, for which no saddle was located. Its largest rise ends at a product far above its lowest.", "r²SCAN+rVV10": 0.62, "HSE06-D3(BJ)": 0.61, "rev-vdW-DF2": 0.57, "RPBE": 0.62, "ωB97M-V": 0.49}, {"member": "OiPr", "r²SCAN+rVV10": 1.05, "HSE06-D3(BJ)": 1.16, "rev-vdW-DF2": 0.98, "RPBE": 1.94, "ωB97M-V": 1.31}], "agreement": {"margin": 0.03, "all methods but RPBE": {"on_each_member's_sign": {"agree": 2, "disagree": 0}, "on_each_pair's_order": {"agree": 1, "disagree": 0}}, "all methods": {"on_each_member's_sign": {"agree": 2, "disagree": 0}, "on_each_pair's_order": {"agree": 1, "disagree": 0}}, "HSE06-D3(BJ) against r²SCAN+rVV10": {"on_each_member's_sign": {"agree": 2, "disagree": 0}, "on_each_pair's_order": {"agree": 1, "disagree": 0}, "mean_difference": 0.05, "mean_absolute_difference_as_percent_of_the_mean_size": 7.2, "mean_absolute_difference_in_changes_between_members_as_percent_of_their_mean_size": 27.9}, "rev-vdW-DF2 against r²SCAN+rVV10": {"on_each_member's_sign": {"agree": 2, "disagree": 0}, "on_each_pair's_order": {"agree": 1, "disagree": 0}, "mean_difference": -0.06, "mean_absolute_difference_as_percent_of_the_mean_size": 7.2, "mean_absolute_difference_in_changes_between_members_as_percent_of_their_mean_size": 4.7}, "ωB97M-V against r²SCAN+rVV10": {"on_each_member's_sign": {"agree": 2, "disagree": 0}, "on_each_pair's_order": {"agree": 1, "disagree": 0}, "mean_difference": 0.065, "mean_absolute_difference_as_percent_of_the_mean_size": 23.4, "mean_absolute_difference_in_changes_between_members_as_percent_of_their_mean_size": 90.7}, "RPBE against r²SCAN+rVV10": {"on_each_member's_sign": {"agree": 2, "disagree": 0}, "on_each_pair's_order": {"agree": 1, "disagree": 0}, "mean_difference": 0.445, "mean_absolute_difference_as_percent_of_the_mean_size": 53.3, "mean_absolute_difference_in_changes_between_members_as_percent_of_their_mean_size": 207.0}}}, {"quantity": "the saddle's energy from the gas, in eV", "methods_and_checks": ["Plane-wave PAW DFT on slabs in the DFT code, with no zero-point terms. A learned potential proposed the structures, r²SCAN+rVV10 converged them, and any other method is a single point on those. This sort of step missed our check against measurements. Against 4 measured apparent activation energies, of silanes with silica's OH and of water with Al–CH₃, with zero-point terms added, r²SCAN+rVV10 was off by 0.27 eV on average (31% of their mean size), and too low in 2. On the same structures the error was 0.26 eV (30%) in HSE06-D3(BJ), 0.28 eV (33%) in rev-vdW-DF2, 0.48 eV (56%) in RPBE. Of 5 differences over 0.3 eV between those cases, r²SCAN+rVV10 had the right sign in 3, and was off by 0.45 eV (55%) on average. One reference was measured in supercritical CO₂, and one is our slope through two measured rates. No barrier of a metal precursor, or on a nitride, was checked. As a rough test of energies, one molecule's ligand exchanges in r²SCAN+rVV10 released this share of a whole cycle's measured heat, which includes the film's condensation: 72% for Al₂O₃. RPBE has no dispersion term, so can put a state that dispersion binds, as it does a large adsorbed molecule, far too high. The methods' agreement is therefore also counted without it."], "members": [{"member": "Cl", "note": "Its own record lists a doubt. Its path starts with one bond already parted, for which no saddle was located. Its largest rise ends at a product far above its lowest.", "r²SCAN+rVV10": -0.69, "HSE06-D3(BJ)": -0.83, "rev-vdW-DF2": -0.58, "RPBE": 0.62, "ωB97M-V": -0.54}, {"member": "OiPr", "r²SCAN+rVV10": -0.47, "HSE06-D3(BJ)": -0.48, "rev-vdW-DF2": -0.35, "RPBE": 1.94, "ωB97M-V": -0.31}], "agreement": {"margin": 0.03, "all methods but RPBE": {"on_each_member's_sign": {"agree": 2, "disagree": 0}, "on_each_pair's_order": {"agree": 1, "disagree": 0}}, "all methods": {"on_each_member's_sign": {"agree": 0, "disagree": 2}, "on_each_pair's_order": {"agree": 1, "disagree": 0}}, "HSE06-D3(BJ) against r²SCAN+rVV10": {"on_each_member's_sign": {"agree": 2, "disagree": 0}, "on_each_pair's_order": {"agree": 1, "disagree": 0}, "mean_difference": -0.075, "mean_absolute_difference_as_percent_of_the_mean_size": 12.9, "mean_absolute_difference_in_changes_between_members_as_percent_of_their_mean_size": 59.1}, "rev-vdW-DF2 against r²SCAN+rVV10": {"on_each_member's_sign": {"agree": 2, "disagree": 0}, "on_each_pair's_order": {"agree": 1, "disagree": 0}, "mean_difference": 0.115, "mean_absolute_difference_as_percent_of_the_mean_size": 19.8, "mean_absolute_difference_in_changes_between_members_as_percent_of_their_mean_size": 4.5}, "ωB97M-V against r²SCAN+rVV10": {"on_each_member's_sign": {"agree": 2, "disagree": 0}, "on_each_pair's_order": {"agree": 1, "disagree": 0}, "mean_difference": 0.155, "mean_absolute_difference_as_percent_of_the_mean_size": 26.7, "mean_absolute_difference_in_changes_between_members_as_percent_of_their_mean_size": 4.5}, "RPBE against r²SCAN+rVV10": {"on_each_member's_sign": {"agree": 0, "disagree": 2}, "on_each_pair's_order": {"agree": 1, "disagree": 0}, "mean_difference": 1.86, "mean_absolute_difference_as_percent_of_the_mean_size": 320.7, "mean_absolute_difference_in_changes_between_members_as_percent_of_their_mean_size": 500.0}}}, {"quantity": "the reaction energy, in eV", "methods_and_checks": ["Plane-wave PAW DFT on slabs in the DFT code, with no zero-point terms. A learned potential proposed the structures, r²SCAN+rVV10 converged them, and any other method is a single point on those. This sort of step missed our check against measurements. Against 4 measured apparent activation energies, of silanes with silica's OH and of water with Al–CH₃, with zero-point terms added, r²SCAN+rVV10 was off by 0.27 eV on average (31% of their mean size), and too low in 2. On the same structures the error was 0.26 eV (30%) in HSE06-D3(BJ), 0.28 eV (33%) in rev-vdW-DF2, 0.48 eV (56%) in RPBE. Of 5 differences over 0.3 eV between those cases, r²SCAN+rVV10 had the right sign in 3, and was off by 0.45 eV (55%) on average. One reference was measured in supercritical CO₂, and one is our slope through two measured rates. No barrier of a metal precursor, or on a nitride, was checked. As a rough test of energies, one molecule's ligand exchanges in r²SCAN+rVV10 released this share of a whole cycle's measured heat, which includes the film's condensation: 72% for Al₂O₃. RPBE has no dispersion term, so can put a state that dispersion binds, as it does a large adsorbed molecule, far too high. The methods' agreement is therefore also counted without it."], "members": [{"member": "Cl", "note": "Its own record lists a doubt. Its largest rise ends at a product far above its lowest.", "r²SCAN+rVV10": -0.98, "HSE06-D3(BJ)": -1.13, "rev-vdW-DF2": -0.84, "RPBE": 0.09, "ωB97M-V": -1.0}, {"member": "OiPr", "r²SCAN+rVV10": -0.74, "HSE06-D3(BJ)": -0.95, "rev-vdW-DF2": -0.63, "RPBE": 0.27, "ωB97M-V": -0.81}], "agreement": {"margin": 0.03, "all methods but RPBE": {"on_each_member's_sign": {"agree": 2, "disagree": 0}, "on_each_pair's_order": {"agree": 1, "disagree": 0}}, "all methods": {"on_each_member's_sign": {"agree": 0, "disagree": 2}, "on_each_pair's_order": {"agree": 1, "disagree": 0}}, "HSE06-D3(BJ) against r²SCAN+rVV10": {"on_each_member's_sign": {"agree": 2, "disagree": 0}, "on_each_pair's_order": {"agree": 1, "disagree": 0}, "mean_difference": -0.18, "mean_absolute_difference_as_percent_of_the_mean_size": 20.9, "mean_absolute_difference_in_changes_between_members_as_percent_of_their_mean_size": 25.0}, "rev-vdW-DF2 against r²SCAN+rVV10": {"on_each_member's_sign": {"agree": 2, "disagree": 0}, "on_each_pair's_order": {"agree": 1, "disagree": 0}, "mean_difference": 0.125, "mean_absolute_difference_as_percent_of_the_mean_size": 14.5, "mean_absolute_difference_in_changes_between_members_as_percent_of_their_mean_size": 12.5}, "ωB97M-V against r²SCAN+rVV10": {"on_each_member's_sign": {"agree": 2, "disagree": 0}, "on_each_pair's_order": {"agree": 1, "disagree": 0}, "mean_difference": -0.045, "mean_absolute_difference_as_percent_of_the_mean_size": 5.2, "mean_absolute_difference_in_changes_between_members_as_percent_of_their_mean_size": 20.8}, "RPBE against r²SCAN+rVV10": {"on_each_member's_sign": {"agree": 0, "disagree": 2}, "on_each_pair's_order": {"agree": 1, "disagree": 0}, "mean_difference": 1.04, "mean_absolute_difference_as_percent_of_the_mean_size": 120.9, "mean_absolute_difference_in_changes_between_members_as_percent_of_their_mean_size": 25.0}}}]}